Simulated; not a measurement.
{"formula": "MgGa2SiN4", "space_group": "I-42m", "property": "point defect", "of": {"defect": "V on Mg's site"}, "method": {"name": "HSE06 supercell at one k-point, with the atoms held where r²SCAN left them after a search in PBEsol, and corrected for its size", "program": "VASP 6.6.1, with our DFT code for the band gap and the permittivities, and pydefect 0.10.1 for the correction", "known_error": "Twelve levels of V to Ni in five semiconductors, none an oxide or halide, lay 0.2 eV too near the valence band on average and up to 0.75."}, "notes": ["Charges from +3 to −3 were calculated, in a supercell of 80 atoms whose images lie 9.6 Å apart. There, at one mean-value k-point, away from Γ, VASP relaxed 35 defect structures with PBEsol, and then, with r²SCAN, the best at each charge that the defect held. A relaxation stops, often at its first step in the second functional, once it is predicted to gain under 4 meV more in the first or 8 meV in the second, and that gain is counted. One that runs out of steps may have up to 50 meV left. The size correction (after Kumagai and Oba) uses a static permittivity of 8.8 to 9.5 by axis.", "VASP then ran HSE06 on five of the defect's structures and on the perfect cell, with the atoms held. Those are the states that were stable in r²SCAN or might become so, with any other spin that lay lowest in PBEsol but that neither of the two could hold, and the hybrid hasn't tested any other charge. The valence-band top is the perfect cell's highest level, moved by r²SCAN's step from its k-point to the true top, and the gap of 4.2 eV is HSE06's by our DFT code.", "Where V has a partly filled d or f shell, its levels are less sure, since its structures and spins come from semilocal functionals, and a hybrid too can misplace such a shell.", "Only the nearest neighbours are listed, so longer bonds may be left out.", "The remaining notes are on the crystal's structure and ground state.", "The gap in r²SCAN is typically 20 to 30% too narrow, by our tests."], "caution": "Some of these results are doubtful; see the notes after them.", "values": {"host_band_gap_eV": 4.19, "stable_charges": [2, 1, 0], "transition_levels": [{"charges": "+2/+1", "above_valence_band_eV": 1.07, "below_conduction_band_eV": 3.12}, {"charges": "+1/0", "above_valence_band_eV": 3.19, "below_conduction_band_eV": 1.0}]}, "structure": {"cell": {"a": 4.538, "c": 8.505}, "sites": [["Mg", "2a", 0, 0, 0], ["Ga", "4d", 0, 0.5, 0.25], ["Si", "2b", 0, 0, 0.5], ["N", "8i", 0.2211, 0.2211, 0.3793]], "relaxed_in": "r²SCAN", "starting_structure": "a calculated one from the Alexandria database"}, "ground_state": {"method": "r²SCAN", "program": "our DFT code", "energy_above_hull_meV_per_atom": 29, "magnetic_order": "none"}, "notes_on_the_results": {"notes": ["As the Fermi level rises through the gap, the defect's charge goes from +2 to +1, then 0. (+2/+1) lies 1.07 eV above the valence-band top and 3.12 eV below the conduction-band bottom. (+1/0) lies 3.19 eV above the valence-band top and 1.00 eV below the conduction-band bottom. No negative state was found to be stable in the gap (though the crossing (0/−1) lies only 0.30 eV inside the conduction band).", "Counting from the valence-band top, the study from r²SCAN's energies, in the same gap, has (+3/+2) at 0.36 eV; (+2/+1) at 1.46 eV; (+1/0) at 3.35 eV.", "At a charge of +2, with one unpaired electron and 88% of the atoms' spin on one V, it has 4 N at 1.93 Å, where Mg had 4 N at 2.06 Å. At a charge of +1, with two unpaired electrons and 92% of the atoms' spin on one V, it has 4 N at 2.01 Å, where Mg had 4 N at 2.06 Å. At a charge of 0, with three unpaired electrons and 93% of the atoms' spin on one V, it has 4 N at 2.05 to 2.12 Å, where Mg had 4 N at 2.06 Å.", "HSE06 often makes so wide a gap too narrow, by a few tenths of an eV or, in the widest, by over 2 eV, so levels may lie further from one edge or both than is given, and one just inside the true gap may be missed."]}, "run_times": {"this_property": ["Our DFT code, r²SCAN single point (8 atoms, 5×5×5 k-mesh): 7 s on 4 vCPUs (AMD EPYC).", "Our DFT code, HSE06 single point with band energies (8 atoms, 75 k-points, bands at 3 k-points): 24 s on 16 vCPUs (AMD EPYC).", "Our DFT code, r²SCAN single point with band energies (8 atoms, 245 k-points, bands at 4 k-points): 8 s on 4 vCPUs (AMD EPYC).", "Our DFT code, r²SCAN DFPT Γ-point phonons, permittivity and Born charges with their ground state (8 atoms, 5×5×5 k-mesh, further k-points of its own for the field's response): 4 s on one H100 GPU.", "pydefect, finite-size charge corrections, 42 runs: 1 to 4 s each on 4 vCPUs, summing to 1.7 min.", "Its runs, timed or not, include those on the perfect crystal, and the semilocal search for the defect's structures."]}}